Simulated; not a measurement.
{"formula": "ScAlO3", "space_group": "Pnma", "property": "surface energy and band edges", "of": {"face": "(0 0 1)", "termination": "2 O, with O at 0.35 Å beneath it as cut"}, "method": {"name": "r²SCAN on a slab, with HSE06 for the band edges that are marked so", "program": "dft", "known_error": "In our tests on ten faces, ionisation energies were on average 0.4 eV off in HSE06 and 0.8 in r²SCAN, and up to 1.1 and 1.7 too low (MgO), and seven faces' affinities 0.3 and 0.4 eV off on average, and up to 0.9 and 1.2; the surface energy is untested."}, "notes": ["The band edges are the crystal's own, and leave out the face's states in the gap.", "The cut breaks 15.9 Sc–O (2.06 to 2.31 Å) and 10.6 Al–O (1.88 Å) bonds per nm², for the two new faces together.", "The slab is bare and stoichiometric. A learned potential (PET-OMat) chose its cut and starting positions, from which r²SCAN relaxed it, with its middle held. A reconstruction may have been missed.", "The remaining notes are on the crystal's structure and ground state.", "The gap in r²SCAN is typically 20 to 30% too narrow, by our tests."], "structure": {"cell": {"a": 5.223, "b": 7.211, "c": 4.928}, "sites": [["Sc", "4c", 0.0695, 0.25, 0.4783], ["Al", "4a", 0, 0, 0], ["O", "4c", 0.4555, 0.25, 0.6208], ["O", "8d", 0.1948, 0.5617, 0.6916]], "relaxed_in": "r²SCAN", "starting_structure": "a measured one from the Crystallography Open Database", "slab": {"atoms": 100, "thickness_A": 24.6, "surface_cell": {"a": 5.22, "b": 7.21, "gamma": 90.0}}}, "values": {"surface_energy_J_per_m2": 1.93, "ionisation_energy_eV": 6.94, "electron_affinity_eV": 1.75, "ionisation_energy_hse06_eV": 7.66, "electron_affinity_hse06_eV": 1.08, "gap_at_face_eV": 4.2, "filled_surface_states_above_valence_top_eV": 0.31, "empty_surface_states_below_conduction_bottom_eV": 0.68, "tensile_surface_stress_averaged_over_directions_N_per_m": 3.7, "outer_atoms_move_out_from_slab_middle_A": {"O": -0.13}}, "ground_state": {"method": "r²SCAN", "program": "dft", "energy_above_hull_meV_per_atom": 14, "magnetic_order": "none"}, "notes_on_the_results": {"notes": ["Another cut of this face gives 1.91 J/m²."]}, "run_times": {"this_property": ["The learned potential PET-OMat, screening and relaxations of candidate slabs, 4 runs: from 67 s (at most 128 atoms, 1 face) to 8.6 min (at most 128 atoms, 14 faces) on 16 vCPUs, summing to 16 min.", "r²SCAN relaxation in a fixed cell, 8 runs (cell with vacuum): from 58 s (40 atoms, 12 k-points, 4 steps) to 9.5 min (100 atoms, 12 k-points, 10 steps) on 16 vCPUs, summing to 32 min.", "r²SCAN single point, 8 runs (cell with vacuum): from 22 s (100 atoms, 4 k-points) to 2.0 min (100 atoms, 6 k-points) on 16 vCPUs, summing to 7.8 min.", "r²SCAN single point, 7 runs: from 4 s (20 atoms, 75 k-points) to 34 s (60 atoms, 6 k-points, cell with vacuum) on 4 vCPUs (AMD EPYC), summing to 2.0 min.", "r²SCAN single point with band energies, 4 runs (cell with vacuum): from 56 s (60 atoms, 15 k-points, bands at 22 k-points) to 4.8 min (100 atoms, 12 k-points, bands at 22 k-points) on 16 vCPUs, summing to 12 min.", "r²SCAN single point with band energies, 2 runs (20 atoms, bands at 1 k-point): 5 s (36 k-points) and 5 s (54 k-points) on 4 vCPUs (AMD EPYC).", "HSE06 single point with band energies (20 atoms, 36 k-points, bands at 4 k-points): 62 s on 16 vCPUs (Intel Xeon).", "HSE06 single point (100 atoms, 4 k-points, cell with vacuum): 14 min on 32 vCPUs (AMD EPYC).", "HSE06 single point, 3 runs (6 k-points, cell with vacuum): from 2.8 min (40 atoms) to 6.3 min (60 atoms) on 16 vCPUs, summing to 12 min.", "Together these used 30 vCPU-hours.", "These runs were for 4 cuts of its faces together."]}}